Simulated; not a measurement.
{"formula": "Cu4TeSe2S", "space_group": "I-4", "property": "orbital make-up of the electronic states", "method": {"name": "r²SCAN, with Löwdin's projections of the states", "program": "our DFT code", "known_error": "In our tests on 61 crystals, our DFT code and VASP agreed within 0.05 eV on a centre and 1 point on a share nine times in ten, but another choice of orbitals often changes a share by 10 to 60% of itself, and typically moves a centre by 0.1 eV, or by 0.3 for an early metal's d and 0.7 for a metal's p."}, "notes": ["Our DFT code projects the states on free atoms' orbitals, made orthogonal by Löwdin's method, and our own script averages over energy, so counts and shares are approximate.", "A shell's centre is the mean energy of the middle 80% of its filled states, over all its element's atoms, and its marks are the means around their 10% and 90% points. Its count includes its share of the bonds, so a formally empty shell has one too.", "Energies are from the Fermi level, and states are counted down to −12 eV, or −17 for Te 5s, Te 5p, Se 4p and S 3p. A shell may have gaps between its marks, so its centre is a mean and needn't be a level. Weight in a distant band can pull a mark far out, and the centre too.", "Densities of states are of both spins, and are converged to about 5%, except beside narrow peaks and in dips. Those at the Fermi level are averaged over about 0.1 eV, so beside a steep edge they take in its tail.", "The rest of the states lies in shells that aren't named, such as most elements' outer s, or in no orbital, as between the atoms. Most metals' empty p shells aren't projected on, so their neighbours' counts and shares take in part of that weight.", "These states are calculated without spin–orbit coupling, which would split Se 4p and Te 5p."], "structure": {"cell": {"a": 5.45, "c": 10.995}, "sites": [["Cu", "8g", 0.2256, 0.2465, 0.6369], ["Te", "2a", 0, 0, 0], ["Se", "2b", 0, 0, 0.5], ["Se", "2c", 0, 0.5, 0.25], ["S", "2d", 0, 0.5, 0.75]], "relaxed_in": "r²SCAN", "starting_structure": "a calculated one from the Alexandria database"}, "values": {"filled_shells": {"Cu 3d": {"electrons_per_atom": 9.6, "centre_eV": -2.69, "lower_mark_eV": -4.1, "upper_mark_eV": -1.2}, "Te 5s": {"electrons_per_atom": 1.8, "centre_eV": -11.45, "lower_mark_eV": -11.5, "upper_mark_eV": -7.7}, "Te 5p": {"electrons_per_atom": 4.4, "centre_eV": -2.91, "lower_mark_eV": -5.1, "upper_mark_eV": -0.4}, "Se 4p": {"electrons_per_atom": 4.8, "centre_eV": -3.23, "lower_mark_eV": -5.2, "upper_mark_eV": -0.5}, "S 3p": {"electrons_per_atom": 4.9, "centre_eV": -3.63, "lower_mark_eV": -5.3, "upper_mark_eV": -0.6}}, "states_at_the_fermi_level_per_eV_per_atom": 0.7, "mean_states_per_eV_per_atom_in_ranges_from_the_fermi_level": {"−1.5 to 0 eV": 0.91, "−0.3 to 0 eV": 0.75, "0 to 0.3 eV": 0.61, "0 to 1.5 eV": 0.33}, "shares_at_the_fermi_level_percent": {"Cu 3d": 33, "Se 4p": 29, "Te 5p": 22, "S 3p": 11, "the rest": 5}, "states_at_the_fermi_level_per_eV_per_atom_of_its_element": {"Cu 3d": 0.46, "Te 5s": 0.016, "Te 5p": 1.26, "Se 4p": 0.81, "S 3p": 0.6}}, "ground_state": {"method": "r²SCAN", "program": "our DFT code", "energy_above_hull_meV_per_atom": 17, "magnetic_order": "none"}, "notes_on_the_results": {"notes": ["Within 1.5 eV of the Fermi level the density of states, per eV and atom and averaged over about 0.1 eV, is highest (1.03) at −1.25 eV. It stays above half of that from −2.88 to +0.47 eV, which reaches beyond those 1.5 eV. Within 1.5 eV of the Fermi level it is lowest (0.000) at the upper end of that range."]}, "run_times": {"this_property": ["Our DFT code, r²SCAN single point with density of states (8 atoms, 7×7×7 k-mesh, 14×14×14 k-mesh for the density of states): 53 s on 16 vCPUs (AMD EPYC)."]}}